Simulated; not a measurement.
{"formula": "CuSnF6", "space_group": "P-1", "property": "surface energy and band edges", "of": {"face": "(1 0 -1)", "termination": "half a plane of F, with 2 F at 1.37 Å and CuSn at 1.86 Å beneath it as cut"}, "method": {"name": "r²SCAN on a slab, with HSE06 for the band edges that are marked so", "program": "dft", "known_error": "Magnets with a gap are untested, and on ten faces of other crystals ionisation energies were on average 0.8 eV too low in r²SCAN and 0.4 eV off in HSE06, and up to 1.7 and 1.1 too low."}, "notes": ["The slab was started in the crystal's magnetic order, and no other was tried at the face.", "The band edges are the crystal's own, and leave out the face's states in the gap.", "The moments are sizes, for each element's outermost atoms, however deep those lie. Each is within a sphere whose radius is about 0.4 of its atom's shortest bond, so a change in that bond at the face changes the value by that alone.", "The cut leaves half of one plane on each side, and a face that ends in a whole plane can have very different values.", "The cut breaks 7.0 Cu–F (1.93 Å) bonds per nm², for the two new faces together.", "The slab's atoms weren't shaken in DFT, so any distortion that orders the orbitals at the face may have been missed. In our tests with a U on six faces whose ions have a choice of orbitals, shaking lowered two surface energies, by 12 and 23%.", "The slab is bare and stoichiometric. A learned potential (PET-OMat) chose its cut and starting positions, from which r²SCAN relaxed it, with its middle held. A reconstruction may have been missed.", "The values leave out spin–orbit coupling.", "The remaining notes are on the crystal's structure and ground state.", "r²SCAN can choose the wrong magnetic order, or give one to a crystal that really has none."], "caution": "The crystal's structure or ground state is in some doubt; see the notes after the results.", "values": {"surface_energy_J_per_m2": 0.34, "ionisation_energy_eV": 8.02, "electron_affinity_eV": 6.87, "ionisation_energy_hse06_eV": 10.04, "electron_affinity_hse06_eV": 5.44, "gap_at_face_eV": 0.56, "empty_surface_states_below_conduction_bottom_eV": 0.58, "tensile_surface_stress_averaged_over_directions_N_per_m": 1.5, "outer_atoms_move_out_from_slab_middle_A": {"F": 0.07}, "moment_within_spheres_of_topmost_atoms_μB": {"Cu": 0.79}, "their_moment_within_spheres_in_the_crystal_μB": {"Cu": 0.8}}, "structure": {"cell": {"a": 5.023, "b": 5.081, "c": 5.404, "alpha": 63.18, "beta": 89.68, "gamma": 62.08}, "sites": [["Cu", "1a", 0, 0, 0], ["Sn", "1f", 0.5, 0, 0.5], ["F", "2i", 0.1212, 0.1247, 0.2484], ["F", "2i", 0.2435, 0.1371, 0.7519], ["F", "2i", 0.4056, 0.4703, 0.2645]], "relaxed_in": "r²SCAN", "starting_structure": "a measured one from the Crystallography Open Database", "slab": {"atoms": 80, "thickness_A": 18.3, "surface_cell": {"a": 5.65, "b": 10.16, "gamma": 87.0}}}, "ground_state": {"method": "r²SCAN", "program": "dft", "energy_above_hull_meV_per_atom": 0, "magnetic_order": "antiferromagnetic", "kind_of_order_is_decided_in_this_method": false}, "notes_on_the_results": {"notes": ["The remaining notes are on the crystal's structure and ground state.", "The magnetic order is undecided, since the lowest states are too close to rank with confidence.", "The gap depends on the order: in r²SCAN and on the same k-points, another state, with a net moment of 1.0 μB per formula unit, has a gap that is 0.14 eV narrower.", "Without a U, the gap in r²SCAN of a compound with moments on an open d shell can be several times too narrow."]}, "run_times": {"this_property": ["The learned potential PET-OMat, first guess at the structure, which DFT may not use (16 atoms): 10 s on 4 vCPUs (Intel Xeon).", "The learned potential PET-OMat, screening and relaxations of candidate slabs, 5 runs: from 10 s (at most 96 atoms) to 8.8 min (at most 96 atoms, 12 faces) on 16 vCPUs (AMD EPYC), summing to 20 min.", "r²SCAN relaxation in a fixed cell, 6 runs (spin-polarised, cell with vacuum): from 39 s (48 atoms, 8 k-points, 6 steps) to 7.3 min (176 atoms, 5 k-points, 8 steps) on 16 vCPUs (AMD EPYC), summing to 15 min.", "r²SCAN single point, 13 runs (spin-polarised): from 8 s (16 atoms, 56 k-points) to 7.9 min (176 atoms, 12 k-points, cell with vacuum) on 16 vCPUs (AMD EPYC), summing to 18 min.", "r²SCAN single point with band energies, 3 runs (spin-polarised, cell with vacuum): from 2.1 min (80 atoms, 8 k-points, bands at 22 k-points) to 14 min (176 atoms, 12 k-points, bands at 14 k-points) on 16 vCPUs (AMD EPYC), summing to 20 min.", "r²SCAN single point with band energies (16 atoms, 32 k-points, bands at 1 k-point, spin-polarised): 17 s on 4 vCPUs (AMD EPYC).", "HSE06 single point with band energies (16 atoms, 32 k-points, bands at 2 k-points, spin-polarised): 49 s on 16 vCPUs (AMD EPYC).", "HSE06 single point, 2 runs (48 atoms, 6 k-points, spin-polarised, cell with vacuum): 46 to 56 min each on 16 vCPUs (AMD EPYC).", "HSE06 single point (112 atoms, 4 k-points, spin-polarised, cell with vacuum): 6.8 h on 32 vCPUs (Intel Xeon).", "HSE06 single point, with its SCF unconverged (112 atoms, 4 k-points, spin-polarised, cell with vacuum): 78 min on 32 vCPUs (Intel Xeon).", "Together these used 307 vCPU-hours.", "These runs were for 3 cuts of its faces together."]}}